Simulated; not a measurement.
{"formula": "CeFe2SiC", "space_group": "Cmcm", "property": "magnetic ground state among collinear orders", "method": {"name": "r²SCAN", "program": "dft", "known_error": "On metals of V to Ni other than oxides and halides in our tests, it told rightly whether a magnet has a net moment or is an antiferromagnet in 82 of 96, made strong magnets' net moments 14% too large on average, and gave moments to 13 of 22 that have no magnetic order. Its competing phases and elements may have used any of our builds. Put on one zero, their energies agreed within 0.13 meV per atom in nine of ten, but about one magnetic run in fifty ended in another state."}, "notes": ["The moments are spins alone, and a site's is that within a sphere whose radius is about 0.4 of its atom's shortest bond.", "r²SCAN leaves the 4f electron of trivalent Ce at the Fermi level, which can make an insulator a metal. A partly filled 4f shell has several states in r²SCAN, and a calculation can end in one that is up to 0.1 eV per atom above the lowest.", "Plain r²SCAN's moments in the antiferromagnetic metals that we tested were about right where the measured ones are large, but 1 to 2 μB too high where those are about 2 μB or less. Plain r²SCAN also gives moments, small or large, to many metals that have no magnetic order."], "caution": "Some of these results are doubtful; see the notes after them.", "values": {"magnetic_order": "antiferromagnetic", "kind_of_order_is_decided_in_this_method": true, "net_moment_μB_per_formula_unit": 0.0, "site_moments_μB": {"Fe": [2.13, -2.13]}, "list_of_orders": [{"order": "the ground state's order (spins opposed in none of the Fe–Fe pairs at 2.70 Å, all at 2.76 Å, none at 3.70 Å and all at 3.71 Å)", "energy_meV_per_magnetic_atom": -155}, {"order": "spins opposed in none of the Fe–Fe pairs at 2.70 Å, none at 2.76 Å, none at 3.70 Å and all at 3.71 Å", "energy_meV_per_magnetic_atom": -91}, {"order": "spins opposed in all of the Fe–Fe pairs at 2.70 Å, none at 2.76 Å, none at 3.70 Å and all at 3.71 Å", "energy_meV_per_magnetic_atom": -20}, {"order": "spins opposed in none of the Fe–Fe pairs at 2.70 Å, all at 2.76 Å, none at 3.70 Å and none at 3.71 Å", "energy_meV_per_magnetic_atom": -8.5}, {"order": "parallel spins", "energy_meV_per_magnetic_atom": 0}]}, "structure": {"cell": {"a": 3.695, "b": 10.866, "c": 7.089}, "sites": [["Ce", "4c", 0, 0.4543, 0.25], ["Fe", "8f", 0, 0.167, 0.0555], ["Si", "4c", 0, 0.7317, 0.25], ["C", "4a", 0, 0, 0]], "relaxed_in": "r²SCAN", "starting_structure": "a calculated one, made by putting other elements into a structure from the Materials Project or the Crystallography Open Database and relaxing it with the learned potential PET-OMat"}, "ground_state": {"method": "r²SCAN", "program": "dft", "energy_above_hull_meV_per_atom": 0}, "notes_on_the_results": {"notes": ["By their coarse meshes of k-points, the list's energies can be several meV off.", "Spins are parallel out to 2.70 Å, and opposed in all of the Fe–Fe pairs at 2.76 Å and in none at 3.70 Å.", "This is the lowest state found from 41 collinear starts. The list's distances and energies, per Fe, are from rougher runs with fewer k-points, on one structure close to the final one. With the two compared states relaxed and with the full k-points, this state lies 114 meV per Fe below parallel spins. The list leaves out further states, from −5.4 up."]}}